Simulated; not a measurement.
{"property": "binding of a point defect to a dislocation", "host": "ZnO", "host_structure": "wurtzite", "dislocation": "perfect basal screw dislocation", "burgers_vector": "1/3⟨11-20⟩, 3.24 Å long", "line": "⟨11-20⟩", "form": "shuffle set, in the middle of a six-membered ring (rings as seen along the line)", "defect": "Na in place of Zn", "series": ["Substitutes for Zn, and its vacancy, at the perfect basal screw dislocation (shuffle set) in ZnO, by defect", "Na in place of Zn at the dislocations of ZnO, by dislocation"], "definition": "The defect's energy in the perfect crystal less that at its best place found at the core, each over the same cell without it, so that a positive value means attraction. The defect is defined by the atoms added and removed, and may take any shape. The main value has the Fermi level at the middle of each method's own gap, and on each side the charge that HSE06 makes stable there, among those found. The cores' own bands keep their filling.", "cell": "A periodic cell of 576 atoms, 12.9 Å long along the line, has two straight dislocations of opposite sign. Each lies 16 Å from the nearest other, and the cell was strained to cancel its mean stress, except along the line. They were begun undissociated, and the cell is too small for widely split partials. One dislocation takes the defect.", "method": "Plane-wave PAW DFT in our DFT code, at 0 K, with no vibrations or spin–orbit coupling. Every run has a cutoff of 330 eV (the middle of its fade, and below the program's default for many elements) and Gaussian smearing of 0.01 eV. r²SCAN relaxed the structures, at its own lattice. The values in HSE06 and a dielectric-dependent r²SCAN hybrid (23.0% exact exchange, which is 1/ε∞ in r²SCAN) are single points on those. Each supercell's energy follows our DFT code's search for lower electronic states, magnetic ones included. The reference is a perfect supercell of 576 atoms with the same length along the line. Forces are under 0.02 eV/Å, at the k-point (¼, ¼, ¼). Charged cells have Kumagai and Oba's correction, with r²SCAN's static permittivity (a mean of 9.1), and the two cells are aligned by the potential at the atoms farthest from the cores. A charge counts only where our own test finds its carriers bound to the defect, and not spread through the cell or along a core. A carrier that only a hybrid's own relaxation would trap is missed.", "search": "At the core the learned potential PET-MAD made 57 relaxations, from unlike sites and from random leaps. At each charge of the main search another learned potential relaxed 35 starts. DFT relaxed 9 structures: the lowest of those and some sites picked for their strain or bonding, and at other charges its own lowest and some with a bond opened. The perfect crystal was searched likewise, with 3 in DFT.", "known_errors": "This kind of calculation missed its small check against measurements. In Si, r²SCAN binds neutral O 44% and neutral B 90% more strongly than measured, and neutral Au 53% more weakly, though measurements average over sites. A weaker check of sites, mostly against images of nitride alloys, passed with 9 of 10: in eight cases in GaN, AlN and diamond (four from one experiment) r²SCAN puts the solute on the observed side of the core, as its size alone would, and in GaN it picks the dislocation that gathers more Al, but not the one that gathers more Mg. Binding energies in other hosts, and the charge levels, are unchecked. In 15 repeats, a cell with 1.8 times the atoms changed r²SCAN's binding by 0.025 eV (3%) on average, and by up to 0.08 eV (20%) for a charged dopant in GaAs. In 5, a longer line changed it by 0.016 eV (1%) on average. In 29 random cases, two searches from different seeds, one twice as wide and neither with exchanges of atoms, gave main values within 0.05 eV in 25. For a vacancy and an interstitial in SiC they differed by 0.6 and 0.7 eV (19 and 66%). In 6 cases the energy at some charge differed by over 0.1 eV, so the other charges and the levels are less sure. On 67 bindings in 14 semiconductors, r²SCAN in VASP differed by 0.024 eV (2%) on average, and at most by 0.18 eV (43%), for Cu in InP. That leaves out five in which VASP ended in another spin state, and those in which it gave no value. In 58 tests of r²SCAN, PBEsol and RPBE on small cells, these settings gave forces within 0.5% of those at 600 eV with the default cores.", "charge": {"at_the_core": -1, "in_the_perfect_crystal": -1}, "binding_energy_eV": {"r²SCAN": 0.59, "HSE06": 0.61, "dielectric-dependent r²SCAN hybrid": 0.64}, "agreement": "All find attraction. They span 0.05 eV, or 8% of their mean size.", "by_charge": {"+1": {"r²SCAN at the core": "leaves holes in a band", "r²SCAN in the perfect crystal": "leaves holes in a band"}, "0": {"r²SCAN at the core": "leaves holes in a band", "r²SCAN in the perfect crystal": "leaves holes in a band"}, "−1": {"r²SCAN at the core": "4 O at 2.23–2.32 Å, 0.0 μB", "r²SCAN in the perfect crystal": "4 O at 2.18–2.21 Å, 0.0 μB", "binding_eV": {"r²SCAN": 0.59, "HSE06": 0.61}}}, "charge_levels": {"about": "Transitions between the charges that count, in eV above the perfect crystal's valence edge, so with no shallow, hydrogen-like ones. HSE06 has only the charges that r²SCAN makes stable in or near its gap, at the core or in the crystal. The core's are given only within the window in which the clean core stays neutral, as judged by the clean array's bands and by opening a bond to trap two carriers, with like trials of one.", "r²SCAN": {"crystal's_gap": 1.26, "in_the_perfect_crystal": "none found", "window": [0.01, 1.19], "at_the_core": "none found", "binding_eV_with_the_Fermi_level_at_the_window's_ends": [0.59, 0.59]}, "HSE06": {"crystal's_gap": 2.54, "in_the_perfect_crystal": "none found", "window": [0.03, 2.46], "at_the_core": "none found", "binding_eV_with_the_Fermi_level_at_the_window's_ends": [0.61, 0.61]}}, "by_place": {"about": "r²SCAN's binding at each unlike place that it relaxed, with the charge −1 there and in the perfect crystal.", "columns": ["x from the core's middle (Å)", "y", "the clean site's volume (% over the crystal's)", "nearest atoms", "binding (eV)"], "rows": [[0.8, -0.9, -0.4, "4 O at 2.23–2.32 Å", 0.59], [-0.9, 1.6, -1.4, "4 O at 2.23–2.29 Å", 0.48], [-2.0, -0.8, -2.4, "4 O at 2.18–2.32 Å", 0.46], [-0.9, -3.5, 0.2, "4 O at 2.19–2.24 Å", 0.12], [7.4, -8.7, -0.2, "4 O at 2.18–2.20 Å", 0.0, "between the dislocations"]]}, "structures_in_r²SCAN": {"about": "Of the main states. Atoms are given in Å from the guest, with z along the line, and at the core y normal to (0001). The crystal's nearest neighbours are 1.97 Å apart. A Löwdin charge depends on its basis, and suits only a comparison of the two places.", "clean_core": {"period_ang": 3.24, "in_6.47_ang_of_line": {"rings_of_3_4_5_or_7_atoms": {}, "atoms_without_their_four_usual_neighbours": {}}, "shortest_and_longest_bonds_ang": {"Zn–O": [1.96, 2.06]}, "least_and_greatest_bond_angle_deg": [88, 132]}, "at_the_core": {"ang_from_the_core's_middle": 1.2, "clean_site's_Voronoi_volume_percent_over_the_crystal's": -0.4, "clean_site's_neighbours": {"O": 4}, "electron's_potential_energy_at_the_clean_site_over_the_far_atoms'_eV": -0.37, "nearest_atoms": "4 O at 2.23–2.32 Å", "ang_off_its_site": 0.05, "host_atoms_that_moved_over_0.3_bonds": 0, "Lowdin_charge_e": 0.68, "moment_added_to_the_cell_muB": 0.0, "charge_correction_eV": 0.09, "atoms": ["Na 0.00 0.00 0.00", "O 1.14 -0.66 1.79", "O 1.10 -0.70 -1.84", "O -1.93 -0.65 -1.02", "O 0.00 2.16 0.86", "Zn -2.74 0.02 0.61", "Zn 0.95 2.59 -0.80", "O -1.71 -0.57 2.29", "Zn 1.02 -2.55 1.42", "O -0.03 1.93 -2.44", "Zn 2.83 -0.01 -1.43", "O 0.05 -3.19 -0.22", "Zn -1.79 -2.56 -0.70", "Zn 0.07 0.05 3.23", "Zn 0.00 -0.01 -3.27", "Zn 1.02 -2.60 -1.86", "O -2.79 1.95 -0.05", "Zn 2.91 0.02 1.85", "Zn -1.79 2.57 1.55", "Zn -1.81 2.53 -1.70"]}, "in_the_perfect_crystal": {"nearest_atoms": "4 O at 2.18–2.21 Å", "ang_off_its_site": 0.01, "host_atoms_that_moved_over_0.3_bonds": 0, "Lowdin_charge_e": 0.68, "moment_added_to_the_cell_muB": 0.0, "charge_correction_eV": 0.09, "atoms": ["Na 0.00 0.00 0.00", "O -1.04 -0.69 1.79", "O -1.05 -0.69 -1.79", "O 2.07 -0.69 0.00", "O 0.00 2.21 0.00", "Zn 1.87 -2.60 0.00", "Zn -0.95 -2.60 -1.63", "Zn -0.95 -2.60 1.63", "Zn 1.87 2.62 0.00", "Zn -0.95 2.62 1.62", "Zn -0.95 2.62 -1.62", "O -0.01 -3.23 0.00", "Zn -0.01 0.00 -3.24", "Zn -0.01 0.00 3.24", "Zn 2.82 0.00 -1.62", "Zn 2.82 0.00 1.62", "Zn -2.82 0.00 -1.63", "Zn -2.82 0.00 1.64"]}}, "run_times": ["r²SCAN relaxation of the host alone in the dipole's cell, with a search for lower electronic states, in our DFT code (576 atoms): 30 s on one H100.", "a search of a defect's sites and shapes, with the learned potential PET-MAD, 2 runs (576 atoms): 205 to 265 s each on 16 vCPUs (AMD EPYC).", "r²SCAN relaxation of the defect in the dipole's cell, with a search for lower electronic states, in our DFT code, 9 runs (576 atoms): 30 to 81 s each on one H100.", "relaxations with a learned potential, and not DFT, 6 runs (576 atoms): 3 to 11 s each on one shared H100.", "HSE06 single point of the defect in the dipole's cell, with a search for lower electronic states, in our DFT code (576 atoms): 65 s on one H100.", "HSE06 single point of the host alone in the dipole's cell, with a search for lower electronic states, in our DFT code (576 atoms): 65 s on one H100.", "r²SCAN relaxation of carriers that the clean core traps, in the dipole's cell, with a search for lower electronic states, in our DFT code, 4 runs (576 atoms): 35 to 72 s each on one H100.", "dielectric-dependent r²SCAN hybrid single point of the defect in the dipole's cell, with a search for lower electronic states, in our DFT code (576 atoms): 86 s on one H100.", "dielectric-dependent r²SCAN hybrid single point of the host alone in the dipole's cell, with a search for lower electronic states, in our DFT code (576 atoms): 84 s on one H100.", "r²SCAN relaxation of the host alone in the perfect supercell, with a search for lower electronic states, in our DFT code (576 atoms): 26 s on one H100.", "r²SCAN relaxation of the defect in the perfect supercell, with a search for lower electronic states, in our DFT code, 3 runs (576 atoms): 30 to 50 s each on one H100.", "HSE06 single point of the defect in the perfect supercell, with a search for lower electronic states, in our DFT code (576 atoms): 63 s on one H100.", "HSE06 single point of the host alone in the perfect supercell, with a search for lower electronic states, in our DFT code (576 atoms): 68 s on one H100.", "dielectric-dependent r²SCAN hybrid single point of the defect in the perfect supercell, with a search for lower electronic states, in our DFT code (576 atoms): 81 s on one H100.", "dielectric-dependent r²SCAN hybrid single point of the host alone in the perfect supercell, with a search for lower electronic states, in our DFT code (576 atoms): 78 s on one H100."]}